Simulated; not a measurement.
{"formula": "FeAl", "space_group": "Imma", "property": "Bader charges", "method": {"name": "r²SCAN, with Bader's analysis of the density", "program": "our DFT code", "known_error": "In our tests on over 100 crystals, our DFT code's and VASP's mean charges of an element differed by 0.01 e in the median, and by about 0.3 e at most, in perchlorates, where our DFT code's match a calculation with all the electrons."}, "notes": ["A Bader charge is not an oxidation state: in a salt it's usually smaller, and in an alloy it also counts how the atoms share the space.", "Our own script averages the atoms' charges, and gives any maximum of the density on a bond between two like atoms of a non-metal or metalloid to those atoms.", "Electrons between the atoms, as in an electride, count as an atom's unless the density has a maximum there.", "The remaining notes are on the crystal's structure and ground state.", "r²SCAN puts the magnetic metals Cr, Fe and Co too low in energy beside many of their compounds, so one that has been made can seem unstable, most of all where that element is among its competing phases.", "A non-collinear magnetic order, of which none was calculated, may be lower.", "r²SCAN can give a metal moments that are too large, or that the real one lacks, and can choose the wrong order."], "caution": "The crystal's structure or ground state is in some doubt; see the notes after the results.", "values": {"mean_charges_e": {"Fe": -1.2, "Al": 1.2}, "mean_basin_volumes_Å3": {"Fe": 16.7, "Al": 8.8}}, "structure": {"cell": {"a": 3.106, "b": 4.005, "c": 8.205}, "sites": [["Fe", "4e", 0, 0.25, 0.1391], ["Al", "4e", 0, 0.25, 0.6141]], "relaxed_in": "r²SCAN", "starting_structure": "a calculated one from the Alexandria database"}, "ground_state": {"method": "r²SCAN", "program": "our DFT code", "energy_above_hull_meV_per_atom": 4, "magnetic_order": "antiferromagnetic"}, "notes_on_the_results": {"notes": ["The remaining notes are on the crystal's structure and ground state.", "In its magnetic order, a distortion strains the crystal by up to 1.0%, which is averaged out in the structure that is given."]}, "run_times": {"this_property": ["Our DFT code, r²SCAN single point with Bader charges (8 atoms, 2,304 k-points, spin-polarised): 56 s on 16 vCPUs (AMD EPYC)."]}}